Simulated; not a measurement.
{"formula": "V2RuIr5", "space_group": "Pbam", "property": "plasma frequency and Fermi velocity", "method": {"name": "r²SCAN", "program": "The DFT code and BoltzTraP2 26.3.1", "known_error": "In our tests on 28 metals, its plasma frequencies missed the measured ones by 13% in the median and were mostly too high, most of all in the magnets Fe and FeSn, at 1.7 and 2.6 times the measured."}, "notes": ["The sums over the Fermi surface are at 300 K, without spin–orbit coupling. The plasma frequency is Drude's, unscreened. All electrons are taken to have one mean free path λ, which isn't calculated. Correlations that make electrons heavier are left out."], "caution": "Some of these results are doubtful; see the notes after them.", "structure": {"cell": {"a": 5.38, "b": 10.763, "c": 3.8}, "sites": [["V", "4g", 0.2451, 0.1228, 0], ["Ru", "2b", 0, 0, 0.5], ["Ir", "2d", 0, 0.5, 0.5], ["Ir", "4g", 0.2483, 0.876, 0], ["Ir", "4h", 0.0006, 0.7504, 0.5]], "relaxed_in": "r²SCAN", "starting_structure": "a calculated one from the Alexandria database"}, "values": {"plasma_frequency_eV": 4.94, "rms_fermi_velocity_1e5_m_per_s": 4.71, "resistivity_times_mean_free_path_1e-16_ohm_m2": 10.4, "lowest_plasma_frequency_eV": 4.82, "highest_plasma_frequency_eV": 5.05, "resistivity_times_mean_free_path_along_best_axis_1e-16_ohm_m2": 10.1, "resistivity_times_mean_free_path_along_worst_axis_1e-16_ohm_m2": 10.8}, "ground_state": {"method": "r²SCAN", "program": "dft", "energy_above_hull_meV_per_atom": 10, "magnetic_order": "none"}, "notes_on_the_results": {"notes": ["The plasma frequency is 5.05 eV along a, 4.96 along c and 4.82 along b, with a root mean square of 4.94. On their own k-mesh, these sums have 0.58 states per eV and atom at the Fermi level.", "The resistivity times λ is 10.1 × 10⁻¹⁶ Ω m² along c, 10.2 along a and 10.8 along b, with a harmonic mean of 10.4.", "A check of the slopes at some points suggests that the interpolation makes the plasma frequency about 4% too low."]}, "run_times": {"this_property": ["r²SCAN single point with band energies, 48 runs (16 atoms, 216 k-points): from 14 s (bands at 70 k-points) to 2.3 min (bands at 730 k-points) on 16 vCPUs, summing to 45 min.", "BoltzTraP2, band interpolation and Boltzmann transport, 5 runs (16 atoms): from 7 s (14 bands, 70 irreducible k-points) to 95 s (16 bands, 2,862 irreducible k-points) on 4 vCPUs (Intel Xeon), summing to 2.4 min.", "BoltzTraP2, band interpolation and Boltzmann transport, 2 runs (16 atoms, 16 bands): 4.0 min (7,722 irreducible k-points) and 18 min (16,058 irreducible k-points) on 32 vCPUs.", "Together these used 24 vCPU-hours."]}}